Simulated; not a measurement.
{"formula": "CuVTe2", "space_group": "P2_1/m", "property": "relaxed structure and formation energy", "method": {"name": "r²SCAN", "program": "dft", "known_error": "On magnetic metals in our tests, it missed measured formation enthalpies by 0.08 eV per atom and volumes by 2% on average. Its competing phases and elements may have used any of our builds. Put on one zero, their energies agreed within 0.13 meV per atom in nine of ten, but about one magnetic run in fifty ended in another state."}, "notes": ["A learned potential took the relaxation's first steps, and DFT finished it. No distortion of lower symmetry was looked for, except any that an order of spins or orbitals brings, so the crystal may be unstable against one.", "The values with spin–orbit coupling rest on a further run, with no atom moved and the spins started along c. All the others leave it out.", "The hull is built from a list of measured and predicted phases of these elements, in the same method. Most of those were relaxed by a learned potential and then loosely by DFT, which in a few left the potential's cell as it was.", "In our tests the cohesive energies of 22 transition metals missed by 0.4 eV per atom on average, and a compound carries its elements' errors in proportion.", "The states at the Fermi level are averaged over about 0.1 eV.", "A label such as Te1 counts that element's sites, in the structure's order.", "The formation energy is relative to fcc Cu, bcc V and trigonal Te.", "Our list of phases has no other structure of this formula, so none was compared.", "r²SCAN can give a metal moments that are too large, or that the real one lacks, and can choose the wrong order."], "caution": "Some of these results are doubtful; see the notes after them.", "structure": {"cell": {"a": 6.804, "b": 4.039, "c": 7.08, "beta": 108.71}, "sites": [["Cu", "2e", 0.1029, 0.25, 0.095], ["V", "2e", 0.299, 0.25, 0.5043], ["Te", "2e", 0.5067, 0.25, 0.2398], ["Te", "2e", 0.9904, 0.25, 0.7078]], "relaxed_in": "r²SCAN", "before_relaxation": {"source": "a calculated one from the Alexandria database", "space_group": "P2_1/m", "cell": {"a": 6.604, "b": 3.818, "c": 7.119, "beta": 107.37}, "sites": [["Cu", "2e", 0.11, 0.25, 0.0925], ["V", "2e", 0.323, 0.25, 0.5041], ["Te", "2e", 0.5183, 0.25, 0.2277], ["Te", "2e", 0.9887, 0.25, 0.6973]]}}, "values": {"formation_energy_eV_per_atom": -0.408, "energy_above_hull_meV_per_atom": 6, "cohesive_energy_eV_per_atom": 3.68, "band_gap_eV": 0.0, "states_at_fermi_level_per_eV_per_atom": 0.14, "unenhanced_sommerfeld_coefficient_mJ_per_K2_per_mol_of_atoms": 0.33, "density_g_per_cm3": 6.66, "volume_Å3_per_atom": 23.04, "magnetic_order": "ferromagnetic", "kind_of_order_is_decided_in_this_method": false, "net_moment_μB_per_formula_unit": 2.01, "formation_energy_with_spin_orbit_eV_per_atom": -0.401, "band_gap_with_spin_orbit_eV": 0.0, "states_at_fermi_level_with_spin_orbit_per_eV_per_atom": 0.19, "dimensions_of_bonding": 3, "is_polar": false, "nearest_neighbours_Å": {"Cu–Cu": 2.58, "Cu–Te": 2.6, "V–Te": 2.68}, "neighbours": {"Cu": "2 Cu at 2.58 Å, 4 Te (1 at 2.60, 1 at 2.61 and 2 at 2.65 Å) and 1 V at 2.77 Å [CuTe₄ tetrahedron, angles 100 to 121°]", "V": "6 Te at 2.68 to 2.90 Å and 1 Cu at 2.77 Å [VTe₆ octahedron, angles 77 to 102°]", "Te1": "1 Cu at 2.61 Å and 3 V (1 at 2.68 and 2 at 2.75 Å)", "Te2": "3 Cu (1 at 2.60 and 2 at 2.65 Å) and 3 V (2 at 2.88 and 1 at 2.90 Å)"}, "shortest_distances_of_other_pairs_Å": {"V–V": 3.42}, "lowest_mixture_of_other_formulas": [{"formula": "Cu3VTe4", "space_group": "P-43m", "share_of_atoms": 0.667, "formation_energy_eV_per_atom": -0.304, "structure_is_from": "the Materials Project"}, {"formula": "VTe", "space_group": "P6_3/mmc", "share_of_atoms": 0.333, "formation_energy_eV_per_atom": -0.635, "structure_is_from": "the Materials Project"}], "energy_above_that_mixture_meV_per_atom": 6}, "notes_on_the_results": {"notes": ["Through its 4 Te, Cu shares a face with 1 V, edges with 2 Cu, and corners with 2 Cu (Cu–Te–Cu 100°) and 9 V. Through its 6 Te, V shares a face with 1 Cu, edges with 6 V, and corners with 9 Cu.", "The magnetic order is undecided, since the lowest states are too close to rank with confidence.", "It has no gap, as the valence and conduction bands overlap, by at least 0.21 eV.", "With spin–orbit coupling it has no gap, as the valence and conduction bands, of both spins together, overlap by at least 0.34 eV. Without it there is none, as they overlap by at least 0.21 eV. The two overlaps come from different k-points, so a change in them needn't all be the coupling's."]}, "run_times": {"relaxation_and_ground_state": ["The learned potential PET-OMat, first guess at the structure, which DFT may not use (8 atoms): 11 s on 4 vCPUs (AMD EPYC).", "r²SCAN single point, 4 runs (8 atoms): from 13 s (54 k-points, spin-polarised) to 32 s (180 k-points, spin-polarised, light settings) on 4 vCPUs (AMD EPYC), summing to 80 s.", "r²SCAN single point, 22 runs (spin-polarised): from 7 s (8 atoms, 200 k-points, light settings) to 95 s (32 atoms, 126 k-points) on 16 vCPUs (AMD EPYC), summing to 8.4 min.", "r²SCAN relaxation, 3 runs (spin-polarised, 6 steps): from 20 s (8 atoms, 240 k-points) to 1.7 min (32 atoms, 60 k-points) on 16 vCPUs (AMD EPYC), summing to 2.8 min.", "r²SCAN single point with band energies, 5 runs (8 atoms, 480 k-points, spin-polarised): from 17 s (bands at 45 k-points) to 32 s (bands at 333 k-points) on 16 vCPUs (AMD EPYC), summing to 1.8 min.", "r²SCAN single point with density of states (8 atoms, 96 k-points, 768-point k-mesh for the density of states, spin-polarised): 16 s on 16 vCPUs (AMD EPYC).", "r²SCAN+SOC single point with density of states (8 atoms, 96 k-points, 768-point k-mesh for the density of states): 51 s on 16 vCPUs (AMD EPYC).", "r²SCAN+SOC single point with band energies (8 atoms, 96 k-points, bands at 21 k-points): 20 s on 16 vCPUs (AMD EPYC).", "Together these used 4.0 vCPU-hours."]}}